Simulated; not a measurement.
{"formula": "BaAg2SnSeS3", "space_group": "P1", "property": "electronic permittivity and Born charges", "method": {"name": "HSE06 perturbation theory, with the ions held, on the structure from r²SCAN+rVV10", "program": "dft", "known_error": "In our tests of HSE06 on 19 crystals without moments, the electronic permittivity was typically 2% from the measured one, and at worst 35% too low."}, "notes": ["The indices and the reflectance, at normal incidence, hold well below the gap and above the vibrations, and the polarisability is by Clausius and Mossotti's relation. A single permittivity is a mean over directions, and the single index and the reflectance follow from the mean electronic permittivity. The principal indices are listed lowest first, and the birefringence is their spread.", "Tensors have x along a and y in the plane of a and b, and a Born tensor is that of the atom at its site's listed position, with a row for each direction of the field. An element's sites are numbered in the structure's order.", "The structure's stability wasn't tested in HSE06.", "The values leave out spin–orbit coupling.", "The remaining notes are on the crystal's structure and ground state.", "r²SCAN+rVV10 puts Cu's and Ag's filled d levels too high, so such a compound's gap is typically 0.6 to 1.1 eV too narrow, and can close."], "caution": "Some of these results are doubtful; see the notes after them.", "structure": {"cell": {"a": 6.4, "b": 6.44, "c": 6.487, "alpha": 115.2, "beta": 111.86, "gamma": 101.19}, "sites": [["Ag", "1a", 0, 0, 0], ["Ag", "1a", 0.3861, 0.356, 1.0005], ["Ba", "1a", 0.7019, 0.1931, 0.512], ["Sn", "1a", 0.1956, 0.6853, 0.4907], ["Se", "1a", 0.2312, 0.7214, 0.9069], ["S", "1a", 0.1741, 0.0612, 0.5101], ["S", "1a", 0.5612, 0.6531, 0.4849], ["S", "1a", 0.8306, 0.3162, 0.105]], "relaxed_in": "r²SCAN+rVV10", "starting_structure": "a calculated one from the Open Quantum Materials Database"}, "values": {"electronic_permittivity": 5.97, "refractive_index": 2.44, "principal_refractive_indices": [2.323, 2.462, 2.54], "birefringence": 0.218, "reflectance_below_the_gap": 0.176, "electronic_polarisability_Å3_per_formula_unit": 30.3, "electronic_permittivity_tensor": [[5.83, -0.4, -0.17], [-0.4, 5.77, 0.1], [-0.17, 0.1, 6.3]], "born_charges_e": [{"site": "Ag1", "mean": 1.01, "tensor": [[0.89, -0.26, 0.1], [-0.31, 0.73, -0.09], [-0.05, 0.07, 1.4]]}, {"site": "Ag2", "mean": 1.1, "tensor": [[1.09, -0.39, -0.09], [-0.36, 1.03, 0.1], [0.07, 0.01, 1.18]]}, {"site": "Ba", "mean": 2.82, "tensor": [[2.83, 0.14, 0.24], [0.16, 2.9, -0.13], [0.22, -0.14, 2.74]]}, {"site": "Sn", "mean": 3.07, "tensor": [[3.03, 0.17, -0.28], [0.14, 3.08, 0.14], [-0.3, 0.15, 3.09]]}, {"site": "Se", "mean": -1.84, "tensor": [[-1.43, -0.12, 0.11], [-0.04, -1.79, -0.02], [0, 0.1, -2.29]]}, {"site": "S1", "mean": -2.07, "tensor": [[-2.05, 0.35, 0.15], [0.31, -2.4, 0.23], [0.2, 0.1, -1.76]]}, {"site": "S2", "mean": -2.08, "tensor": [[-2.48, 0.24, -0.19], [0.27, -1.97, -0.06], [0.04, -0.15, -1.79]]}, {"site": "S3", "mean": -2.01, "tensor": [[-1.89, -0.13, -0.05], [-0.17, -1.58, -0.18], [-0.18, -0.14, -2.56]]}]}, "ground_state": {"method": "r²SCAN+rVV10", "program": "dft", "energy_above_hull_meV_per_atom": 4, "magnetic_order": "none"}, "notes_on_the_results": {"notes": ["Where the gap without exact exchange is narrow or closed, as it is here, HSE06's electronic permittivity can be far off."]}, "run_times": {"this_property": ["HSE06 single point (8 atoms, 48 k-points): 32 s on 16 vCPUs (AMD EPYC).", "HSE06 DFPT permittivity and Born charges with their ground state (8 atoms, 48 k-points, further k-points of its own for the field's response): 4.4 min on 16 vCPUs (AMD EPYC).", "Together these used 79 vCPU-minutes."]}}